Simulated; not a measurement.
{"formula": "Zr5SiBi3", "space_group": "P6_3/mcm", "property": "optical response and colour of a metal", "method": {"name": "r²SCAN", "program": "dft", "known_error": "In our tests on 21 metals, its reflectance near 633 nm missed the measured one by 4 percentage points in the median, but by 19 to 28 in copper, TiN and AuAl₂, and in an earlier test by 38 in VN."}, "notes": ["The spectrum is that of independent particles, without local fields or spin–orbit coupling. The free electrons' damping isn't calculated, but taken as 0.1 eV. The transitions between bands are smeared by 0.1 eV, and their lifetimes, which would smooth peaks and dips, are left out.", "A reflectance is a flat surface's at normal incidence, and the colour is that of its mirror reflection in daylight. They and ε are means over polarisations. The film is free-standing and has that mean ε, and the sunlight is AM1.5G. The sphere is far smaller than the wavelength, and a value for a range is a mean over photon energy.", "The lowest plasmon is taken as the first energy at which ε₁ rises through zero with an ε₂ under 2, or under 5 if that zero is sharp. The strongest peak of energy loss can lie far higher. Over 8 eV ε₁ often grazes zero, so the plasmon can be many eV wide, and another zero could have counted. Its energy hasn't been tested against measurement."], "values": {"unscreened_plasma_energy_of_free_electrons_eV": 2.42, "least_unscreened_plasma_energy_over_polarisations_eV": 2.03, "polarisation_of_plasmon_and_onset": "along c", "lowest_plasmon_eV": 17.07, "interband_onset_eV": null, "reflectance_percent": {"450 nm": 45, "550 nm": 51, "633 nm": 54, "650 nm": 56}, "permittivity_at_633_nm": {"ε1": -1.4, "ε2": 19}, "interband_ε2": {"0.5 eV": 65, "0.75 eV": 46, "1 eV": 41, "1.25 eV": 44, "1.5 eV": 34, "2 eV": 18, "3 eV": 15, "5 eV": 13}, "plasmonic_quality_−ε1/ε2_at_633_nm": 0.07, "colour_CIELAB": {"L*": 77, "a*": 1, "b*": 5, "C*": 5}, "sunlight_absorbed_by_an_opaque_piece_percent": 43, "daylight_through_a_10_nm_film_percent": 26, "width_of_hyperbolic_range_eV": 0.0, "absorption_of_a_small_sphere_in_water_um2_per_um3": {"400 to 700 nm": 15, "700 to 1350 nm": 4.1}, "mean_interband_ε2_from_800_to_2500_nm": 44}, "structure": {"cell": {"a": 8.806, "c": 5.93}, "sites": [["Zr", "4d", "1/3", "2/3", 0], ["Zr", "6g", 0.2553, 0, 0.25], ["Si", "2b", 0, 0, 0], ["Bi", "6g", 0.6049, 0, 0.25]], "relaxed_in": "r²SCAN", "starting_structure": "a calculated one from the Open Quantum Materials Database"}, "ground_state": {"method": "r²SCAN", "program": "dft", "energy_above_hull_meV_per_atom": 9, "magnetic_order": "none"}, "notes_on_the_results": {"notes": ["The free electrons' plasma energy is 2.42 eV (2.0 across c and 3.1 along c). The plasmon is given for light polarised along c, where the crystal conducts best. That polarisation's ε₁ first rises through zero at 0.58 eV, but with an ε₂ of 71 that is too damped to count as a plasmon. The lowest zero that is sharp, or has little loss, is the plasmon at 17.07 eV.", "For light polarised along c, the ε₂ of the transitions between bands is already over 1 at 0.3 eV, the lowest energy that is looked at, so no onset is given. A clear window, in which it stays under 1 just above the plasmon, is looked for only where the plasmon lies under 5 eV.", "At 633 nm, by axis, ε is 0.94 + 18i across c and −6.1 + 19i along c. Depending on the polarisation, it reflects 51% across c and 60% along c, a contrast of 9 points.", "The absorption of a small sphere of it in water has no strong, clear peak between 0.5 and 5 eV, but rises to 41 μm² per μm³ by 5 eV. The sphere's plasmon needs ε₁ near −3.5 and a small ε₂.", "From 3.83 eV to 5.11 eV, ε₁ is negative for one polarisation and positive for another, and that is the widest of several such stretches. But to count as hyperbolic it has to be larger in size than ε₂ in both, and no such range is 0.05 eV wide. Within that stretch it comes nearest at 4.40 eV, where ε is 1.8 + 13i across c and −2.4 + 13i along c."]}, "run_times": {"this_property": ["r²SCAN single point with independent-particle optics (18 atoms, 200 k-points, 272 bands, k·p interpolation between the k-points): 4.5 min on 4 vCPUs (AMD EPYC)."]}}